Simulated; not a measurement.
{"formula": "BaPd2S4", "space_group": "P2_1/m", "property": "surface energy and band edges", "of": {"face": "(0 0 1)", "termination": "half a plane of Ba2S2, with S at 1.95 Å beneath it as cut"}, "method": {"name": "r²SCAN on a slab, with HSE06 for the band edges that are marked so", "program": "dft", "known_error": "In our tests on ten faces, ionisation energies were on average 0.4 eV off in HSE06 and 0.8 in r²SCAN, and up to 1.1 and 1.7 too low (MgO), and seven faces' affinities 0.3 and 0.4 eV off on average, and up to 0.9 and 1.2; the surface energy is untested."}, "notes": ["The cut leaves half of one plane on each side, and a face that ends in a whole plane can have very different values.", "The cut breaks 17.4 Ba–S (3.25 to 3.45 Å) bonds per nm², for the two new faces together.", "The slab is bare and stoichiometric. A learned potential (PET-OMat) chose its cut and starting positions, from which r²SCAN relaxed it, with its middle held. A reconstruction may have been missed."], "values": {"surface_energy_J_per_m2": 0.61, "ionisation_energy_eV": 3.39, "electron_affinity_eV": 2.32, "ionisation_energy_hse06_eV": 3.85, "electron_affinity_hse06_eV": 2.07, "gap_at_face_eV": 1.07, "tensile_surface_stress_averaged_over_directions_N_per_m": 0.0, "outer_atoms_move_out_from_slab_middle_A": {"S": 0.07, "Ba": -0.39}}, "structure": {"cell": {"a": 6.753, "b": 6.82, "c": 7.269, "beta": 110.05}, "sites": [["Ba", "2e", 0.285, 0.25, 0.4945], ["Pd", "2a", 0, 0, 0], ["Pd", "2e", 0.517, 0.25, 0.0109], ["S", "2e", 0.0263, 0.25, 0.7876], ["S", "2e", 0.7964, 0.25, 0.5094], ["S", "4f", 0.3675, 0.0046, 0.1443]], "relaxed_in": "r²SCAN", "starting_structure": "a calculated one from the Materials Project", "slab": {"atoms": 42, "thickness_A": 20.5, "surface_cell": {"a": 6.75, "b": 6.82, "gamma": 90.0}}}, "ground_state": {"method": "r²SCAN", "program": "dft", "energy_above_hull_meV_per_atom": 0, "magnetic_order": "none"}, "notes_on_the_results": {"notes": ["Another cut of this face gives 0.65 J/m².", "The remaining notes are on the crystal's structure and ground state.", "At its size, the gap in r²SCAN is typically 20 to 40% too narrow, by our tests, and can be under half the real one."]}, "run_times": {"this_property": ["The learned potential PET-OMat, first guess at the structure, which DFT may not use (14 atoms): 9 s on 4 vCPUs (AMD EPYC).", "The learned potential PET-OMat, screening and relaxations of candidate slabs, 3 runs (at most 128 atoms): from 60 s (1 face) to 5.5 min (15 faces) on 16 vCPUs (Intel Xeon), summing to 7.7 min.", "r²SCAN relaxation in a fixed cell, 9 runs (cell with vacuum): from 14 s (42 atoms, 9 k-points, 3 steps) to 3.4 min (84 atoms, 18 k-points, 7 steps) on 16 vCPUs (AMD EPYC), summing to 12 min.", "r²SCAN single point, 13 runs: from 16 s (14 atoms, 140 k-points) to 2.6 min (84 atoms, 32 k-points, cell with vacuum) on 16 vCPUs (AMD EPYC), summing to 13 min.", "r²SCAN single point, 6 runs: from 14 s (14 atoms, 36 k-points) to 30 s (28 atoms, 9 k-points, cell with vacuum) on 4 vCPUs (AMD EPYC), summing to 2.3 min.", "r²SCAN single point with band energies, 4 runs (cell with vacuum): from 34 s (42 atoms, 9 k-points, bands at 16 k-points) to 4.7 min (98 atoms, 10 k-points, bands at 10 k-points) on 16 vCPUs (AMD EPYC), summing to 10 min.", "r²SCAN single point with band energies, 2 runs (14 atoms, bands at 1 k-point): 9 s (3×3×3 k-mesh) and 13 s (48 k-points) on 4 vCPUs (AMD EPYC).", "HSE06 single point with band energies (14 atoms, 48 k-points, bands at 3 k-points): 29 s on 16 vCPUs (AMD EPYC).", "HSE06 single point (70 atoms, 3 k-points, cell with vacuum): 74 min on 32 vCPUs (AMD EPYC).", "HSE06 single point, 3 runs (cell with vacuum): from 8.6 min (28 atoms, 4 k-points) to 94 min (56 atoms, 6 k-points) on 16 vCPUs (AMD EPYC), summing to 1.9 h.", "Together these used 82 vCPU-hours.", "These runs were for 5 cuts of its faces together."]}}